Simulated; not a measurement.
{"series": "Permittivity and gap: anatase TiO₂ with 4 Sc for Ti in 8 formula units, made neutral, in the lowest arrangement found, stress-free", "what_changes": "what makes it neutral", "about": "These values are gathered from the members' own records, and the series may have further members that aren't given here. A pair of members is compared in the methods that have both. The methods disagree on it if two put it in opposite orders, each by more than any stated margin, and it's otherwise too close to tell if one is within that margin. Signs are counted likewise. A percentage is null where the mean size is within the margin. Agreement between methods doesn't show that they're right.", "quantities": [{"quantity": "1000 over the mean static permittivity", "methods_and_checks": ["DFT in VASP at 0 K, in small ordered cells, from structures that the learned potential PET-MAD proposed. Each functional has its own relaxations. A ferroelectric cell's permittivity is that of one frozen domain. So a dopant or strain that makes it more polar can lower it here, and yet raise it at room temperature, by bringing the Curie point nearer. No such permittivity has a check against measurements. Of the checks against measurements that bear on such cells, r²SCAN+rVV10 passed 1 and missed 3, as the members' records say. It missed the check of changes with doping and alloying. A doped cell is one arrangement in one shape of cell, either of which can decide the sign of a change."], "members": [{"member": "2 O vacancies", "note": "As the cell repeats, its added Sc atoms form endless rows of sites under 4 Å apart. Its own record lists a doubt.", "r²SCAN+rVV10": 64.7, "PBEsol": 61.9, "LDA": 65.0}, {"member": "4 Sb for Ti", "note": "As the cell repeats, its added Sb and Sc atoms form an endless network of sites under 4 Å apart.", "r²SCAN+rVV10": 101.1, "PBEsol": 96.5, "LDA": 100.6}, {"member": "4 Ta for Ti", "note": "As the cell repeats, its added Sc and Ta atoms form an endless network of sites under 4 Å apart.", "r²SCAN+rVV10": 66.6, "PBEsol": 63.9, "LDA": 67.1}], "agreement": {"margin": 0.8, "all methods": {"on_each_member's_sign": {"agree": 3, "disagree": 0}, "on_each_pair's_order": {"agree": 3, "disagree": 0}}, "PBEsol against r²SCAN+rVV10": {"on_each_member's_sign": {"agree": 3, "disagree": 0}, "on_each_pair's_order": {"agree": 3, "disagree": 0}, "mean_difference": -3.37, "mean_absolute_difference_as_percent_of_the_mean_size": 4.3, "mean_absolute_difference_in_changes_between_members_as_percent_of_their_mean_size": 5.2}, "LDA against r²SCAN+rVV10": {"on_each_member's_sign": {"agree": 3, "disagree": 0}, "on_each_pair's_order": {"agree": 3, "disagree": 0}, "mean_difference": 0.1, "mean_absolute_difference_as_percent_of_the_mean_size": 0.6, "mean_absolute_difference_in_changes_between_members_as_percent_of_their_mean_size": 2.7}}}, {"quantity": "the permittivity between fields of ±1 MV/cm along the most polarisable axis", "methods_and_checks": ["DFT in VASP at 0 K, in small ordered cells, from structures that the learned potential PET-MAD proposed. Each functional has its own relaxations. Of the checks against measurements that bear on such cells, r²SCAN+rVV10 passed none and missed 1, as the members' records say. A doped cell is one arrangement in one shape of cell, either of which can decide the sign of a change."], "members": [{"member": "2 O vacancies", "note": "As the cell repeats, its added Sc atoms form endless rows of sites under 4 Å apart. Its own record lists a doubt.", "r²SCAN+rVV10": 17.3, "PBEsol": 18.0, "LDA": 17.1}, {"member": "4 Sb for Ti", "note": "As the cell repeats, its added Sb and Sc atoms form an endless network of sites under 4 Å apart.", "r²SCAN+rVV10": 10.6, "PBEsol": 11.2, "LDA": 10.7}, {"member": "4 Ta for Ti", "note": "As the cell repeats, its added Sc and Ta atoms form an endless network of sites under 4 Å apart.", "r²SCAN+rVV10": 15.7, "PBEsol": 16.4, "LDA": 15.6}], "agreement": {"margin": 0.5, "all methods": {"on_each_member's_sign": {"agree": 3, "disagree": 0}, "on_each_pair's_order": {"agree": 3, "disagree": 0}}, "PBEsol against r²SCAN+rVV10": {"on_each_member's_sign": {"agree": 3, "disagree": 0}, "on_each_pair's_order": {"agree": 3, "disagree": 0}, "mean_difference": 0.667, "mean_absolute_difference_as_percent_of_the_mean_size": 4.6, "mean_absolute_difference_in_changes_between_members_as_percent_of_their_mean_size": 1.5}, "LDA against r²SCAN+rVV10": {"on_each_member's_sign": {"agree": 3, "disagree": 0}, "on_each_pair's_order": {"agree": 3, "disagree": 0}, "mean_difference": -0.0667, "mean_absolute_difference_as_percent_of_the_mean_size": 0.9, "mean_absolute_difference_in_changes_between_members_as_percent_of_their_mean_size": 4.5}}}, {"quantity": "the gap, in eV", "methods_and_checks": ["DFT in VASP at 0 K, in small ordered cells, from structures that the learned potential PET-MAD proposed. Each functional has its own relaxations, but for the hybrids and any G₀W₀, which are on the r²SCAN+rVV10 structures. Of the checks against measurements that bear on such cells, HSE06 passed 1 and missed none, as the members' records say. A doped cell is one arrangement in one shape of cell, either of which can decide the sign of a change."], "members": [{"member": "2 O vacancies", "note": "As the cell repeats, its added Sc atoms form endless rows of sites under 4 Å apart. Its own record lists a doubt.", "r²SCAN+rVV10": 4.2, "PBEsol": 3.71, "LDA": 3.68, "HSE06": 5.48, "dielectric-dependent hybrid": 5.89}, {"member": "4 Sb for Ti", "note": "As the cell repeats, its added Sb and Sc atoms form an endless network of sites under 4 Å apart.", "r²SCAN+rVV10": 3.45, "PBEsol": 2.76, "LDA": 2.94, "HSE06": 4.61, "dielectric-dependent hybrid": 5.28}, {"member": "4 Ta for Ti", "note": "As the cell repeats, its added Sc and Ta atoms form an endless network of sites under 4 Å apart.", "r²SCAN+rVV10": 4.21, "PBEsol": 3.69, "LDA": 3.66, "HSE06": 5.35, "dielectric-dependent hybrid": 5.81}], "agreement": {"margin": 0.02, "all methods": {"on_each_member's_sign": {"agree": 3, "disagree": 0}, "on_each_pair's_order": {"agree": 2, "disagree": 0, "too_close_to_tell": 1}}, "PBEsol against r²SCAN+rVV10": {"on_each_member's_sign": {"agree": 3, "disagree": 0}, "on_each_pair's_order": {"agree": 2, "disagree": 0, "too_close_to_tell": 1}, "mean_difference": -0.567, "mean_absolute_difference_as_percent_of_the_mean_size": 14.3, "mean_absolute_difference_in_changes_between_members_as_percent_of_their_mean_size": 26.3}, "LDA against r²SCAN+rVV10": {"on_each_member's_sign": {"agree": 3, "disagree": 0}, "on_each_pair's_order": {"agree": 2, "disagree": 0, "too_close_to_tell": 1}, "mean_difference": -0.527, "mean_absolute_difference_as_percent_of_the_mean_size": 13.3, "mean_absolute_difference_in_changes_between_members_as_percent_of_their_mean_size": 5.3}, "HSE06 against r²SCAN+rVV10": {"on_each_member's_sign": {"agree": 3, "disagree": 0}, "on_each_pair's_order": {"agree": 2, "disagree": 0, "too_close_to_tell": 1}, "mean_difference": 1.19, "mean_absolute_difference_as_percent_of_the_mean_size": 30.2, "mean_absolute_difference_in_changes_between_members_as_percent_of_their_mean_size": 18.4}, "dielectric-dependent hybrid against r²SCAN+rVV10": {"on_each_member's_sign": {"agree": 3, "disagree": 0}, "on_each_pair's_order": {"agree": 2, "disagree": 0, "too_close_to_tell": 1}, "mean_difference": 1.71, "mean_absolute_difference_as_percent_of_the_mean_size": 43.2, "mean_absolute_difference_in_changes_between_members_as_percent_of_their_mean_size": 30.3}}}]}